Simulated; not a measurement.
{"formula": "YRhPd2B", "space_group": "P4/mmm", "property": "electric field gradients and quadrupole couplings", "method": {"name": "r²SCAN", "program": "our DFT code", "known_error": "In our tests on 74 crystals, 83 quadrupole couplings of various elements lay typically 10% from the measured ones, and within 25% four times in five, though small ones can be far off."}, "notes": ["The gradients are for atoms at rest. Vzz is the tensor's principal value of largest size. A coupling is the size of eQVzz/h, for the isotope's tabulated quadrupole moment Q (Stone, IAEA, INDC(NDS)-0833, 2021).", "The gradient at Pd is what is left of large parts that cancel. In our repeats of gradients over 0.3 × 10²¹ V/m² that passed our other checks, our DFT code's and VASP's sizes differed by over a quarter at 3 of 36 sites of Pd and 12 of 55 of Pt."], "caution": "Some of these results are doubtful; see the notes after them.", "structure": {"cell": {"a": 4.3, "c": 4.14}, "sites": [["Y", "1a", 0, 0, 0], ["Rh", "1c", 0.5, 0.5, 0], ["Pd", "2e", 0, 0.5, 0.5], ["B", "1d", 0.5, 0.5, 0.5]], "relaxed_in": "r²SCAN", "starting_structure": "a calculated one from the Alexandria database"}, "values": {"sites": {"Y": {"Vzz_1e21_V_per_m2": 4.56, "asymmetry": 0.0}, "Rh": {"Vzz_1e21_V_per_m2": 0.25, "asymmetry": 0.0}, "Pd": {"Vzz_1e21_V_per_m2": -9.25, "asymmetry": 0.34, "isotope": "105Pd", "quadrupole_coupling_size_MHz": 148, "highest_NQR_line_MHz": 43.3}, "B": {"Vzz_1e21_V_per_m2": -0.29, "asymmetry": 0.0, "Vzz_axis": "along c (towards a neighbouring Rh)", "isotope": "11B", "quadrupole_coupling_size_MHz": 0.282, "highest_NQR_line_MHz": 0.141}}}, "ground_state": {"method": "r²SCAN", "program": "our DFT code", "energy_above_hull_meV_per_atom": 96, "magnetic_order": "none"}, "notes_on_the_results": {"notes": ["By Löwdin's projections, B's p orbital along the axis of Vzz holds 0.86 electrons, and the two across it 0.90 each on average. These counts move charge from anions to cations, so they compare only between sites with like neighbours, and to about 0.03 electron. In our tests an imbalance of under 0.2 electron followed the gradient poorly.", "At Y, Rh and Pd, a coarser mesh of k-points may change the gradient by up to a quarter, or by 0.04 × 10²¹ V/m² where it is small."]}, "run_times": {"this_property": ["Our DFT code, r²SCAN single point with electric field gradients, 2 runs (5 atoms): 27 s (2,420 k-points) and 45 s (5,096 k-points) on 4 vCPUs (Intel Xeon).", "Our DFT code, r²SCAN single point (5 atoms, 1,134 k-points): 24 s on 4 vCPUs (Intel Xeon).", "Together these used 6.4 vCPU-minutes."]}}